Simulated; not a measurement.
{"formula": "Y4GeSiS2", "space_group": "I-4m2", "property": "relaxed structure and formation energy", "method": {"name": "r²SCAN", "program": "dft", "known_error": "On compounds other than oxides and halides in our tests, it missed measured formation enthalpies by 0.06 eV per atom and volumes by 1.6% on average. Its competing phases and elements may have used any of our builds. Put on one zero, their energies agreed within 0.13 meV per atom in nine of ten, but about one magnetic run in fifty ended in another state."}, "notes": ["A learned potential took the relaxation's first steps, and DFT finished it. No distortion of lower symmetry was looked for, except any that an order of spins or orbitals brings, so the crystal may be unstable against one.", "The hull is built from a list of measured and predicted phases of these elements, in the same method. Most of those were relaxed by a learned potential and then loosely by DFT, which in a few left the potential's cell as it was.", "In our tests the cohesive energies of 22 transition metals missed by 0.4 eV per atom on average, and a compound carries its elements' errors in proportion.", "The states at the Fermi level are averaged over about 0.1 eV.", "A label such as Y1 counts that element's sites, in the structure's order.", "Our list of phases has no other structure of this formula, so none was compared."], "structure": {"cell": {"a": 5.714, "c": 11.461}, "sites": [["Y", "4e", 0, 0, 0.2506], ["Y", "4f", 0, 0.5, 0.4996], ["Ge", "2a", 0, 0, 0], ["Si", "2c", 0, 0.5, 0.25], ["S", "2b", 0, 0, 0.5], ["S", "2d", 0, 0.5, 0.75]], "relaxed_in": "r²SCAN", "before_relaxation": {"source": "a calculated one from the Alexandria database", "space_group": "I-4m2", "cell": {"a": 5.715, "c": 11.452}, "sites": [["Y", "4e", 0, 0, 0.2519], ["Y", "4f", 0, 0.5, 0.5004], ["Ge", "2a", 0, 0, 0], ["Si", "2c", 0, 0.5, 0.25], ["S", "2b", 0, 0, 0.5], ["S", "2d", 0, 0.5, 0.75]]}}, "values": {"formation_energy_eV_per_atom": -1.673, "energy_above_hull_meV_per_atom": 10, "cohesive_energy_eV_per_atom": 5.54, "band_gap_eV": 0.0, "states_at_fermi_level_per_eV_per_atom": 0.15, "unenhanced_sommerfeld_coefficient_mJ_per_K2_per_mol_of_atoms": 0.35, "density_g_per_cm3": 4.62, "volume_Å3_per_atom": 23.38, "magnetic_order": "none", "dimensions_of_bonding": 3, "is_polar": false, "nearest_neighbours_Å": {"Y–Ge": 2.86, "Y–S": 2.86, "Y–Si": 2.86}, "neighbours": {"Y1": "2 Si at 2.86 Å, 3 S at 2.86 Å and 1 Ge at 2.87 Å", "Y2": "2 Ge at 2.86 Å, 3 S (2 at 2.86 and 1 at 2.87 Å) and 1 Si at 2.86 Å", "Ge": "6 Y (4 at 2.86 and 2 at 2.87 Å) [octahedron]", "Si": "6 Y at 2.86 Å [octahedron]", "S1": "6 Y at 2.86 Å [SY₆ octahedron]", "S2": "6 Y (4 at 2.86 and 2 at 2.87 Å) [SY₆ octahedron]"}, "lowest_mixture_of_other_formulas": [{"formula": "Y3GeS2", "space_group": "Immm", "share_of_atoms": 0.75, "formation_energy_eV_per_atom": -1.944, "structure_is_by_analogy": true}, {"formula": "YSi", "space_group": "Cmcm", "share_of_atoms": 0.25, "formation_energy_eV_per_atom": -0.9, "structure_is_from": "the Materials Project"}], "energy_above_that_mixture_meV_per_atom": 10}, "notes_on_the_results": {"notes": ["Through its 3 S, each Y shares edges with 2 Y, and corners with 11 Y (Y–S–Y 90 to 180°). That count leaves out Ge and Si.", "The formation energy is relative to hcp Y (ferromagnetic in r²SCAN, unlike the real metal; the moments lower that metal by about 40 meV per Y atom), diamond Ge, diamond Si and orthorhombic S₈.", "No lower state came from starting with parallel spins.", "It has no gap, as the valence and conduction bands overlap, by at least 0.60 eV."]}, "run_times": {"relaxation_and_ground_state": ["The learned potential PET-MAD, first guess at the structure, which DFT may not use (8 atoms): 14 s on 4 vCPUs (AMD EPYC).", "r²SCAN single point, 5 runs (8 atoms): from 10 s (75 k-points, spin-polarised) to 15 s (200 k-points, spin-polarised, light settings) on 4 vCPUs (AMD EPYC), summing to 59 s.", "r²SCAN relaxation (8 atoms, 200 k-points, 5 steps): 13 s on 4 vCPUs (AMD EPYC).", "r²SCAN single point with band energies, 3 runs (8 atoms, 245 k-points): from 8 s (bands at 11 k-points) to 24 s (bands at 105 k-points) on 4 vCPUs (AMD EPYC), summing to 44 s.", "r²SCAN single point with band energies (8 atoms, 245 k-points, bands at 337 k-points): 18 s on 16 vCPUs (AMD EPYC).", "Together these used 13 vCPU-minutes."]}}